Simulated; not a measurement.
{"formula": "Zr5Al3C", "space_group": "P6_3/mcm", "property": "surface energy and work function", "of": {"face": "(0 0 0 1)", "terminations": ["Zr3Al3, with Zr2C at 1.41 Å beneath it as cut", "Zr2C, with Zr3Al3 at 1.41 Å beneath it as cut"]}, "method": {"name": "r²SCAN on a slab", "program": "dft", "known_error": "In our r²SCAN tests, work functions were 0.2 eV too low on average and up to 0.7 (37 faces of 16 crystals), and five elements' mean surface energies within 21% of measurement; compounds' are untested."}, "notes": ["The surface stress is rough: in our test on one face of a metal, it went from 0.8 to 1.9 N/m with the mesh and the thickness.", "The cut breaks 23.4 Zr–Zr (2.82 to 3.61 Å), 20.1 Zr–Al (2.90 to 3.19 Å), 5.0 Al–Al (3.27 Å) and 5.0 Zr–C (2.33 Å) bonds per nm², for the two new faces together.", "The slab's two sides differ, so its energy and stress are their means, and any pair of numbers is in the order of the terminations.", "The slab is bare and stoichiometric. A learned potential (PET-OMat) chose its cut and starting positions, from which r²SCAN relaxed it, with its middle held. A reconstruction may have been missed, and no other thickness was tried."], "caution": "Some of these results are doubtful; see the notes after them.", "values": {"mean_surface_energy_J_per_m2": 1.98, "work_function_eV": [4.2, 2.95], "mean_tensile_surface_stress_averaged_over_directions_N_per_m": 0.2, "outer_atoms_move_out_from_slab_middle_A": [{"Zr": -0.2, "Al": -0.04}, {"Zr": -0.09, "C": -1.25}]}, "structure": {"cell": {"a": 8.306, "c": 5.646}, "sites": [["Zr", "4d", "1/3", "2/3", 0], ["Zr", "6g", 0.2232, 0, 0.25], ["Al", "6g", 0.5989, 0, 0.25], ["C", "2b", 0, 0, 0]], "relaxed_in": "r²SCAN", "starting_structure": "a calculated one from the Materials Project", "slab": {"atoms": 36, "thickness_A": 11.3, "surface_cell": {"a": 8.31, "b": 8.31, "gamma": 120.0}}}, "ground_state": {"method": "r²SCAN", "program": "dft", "energy_above_hull_meV_per_atom": 61, "magnetic_order": "none"}, "notes_on_the_results": {"notes": ["Relaxing forms new C–C bonds of 1.57 Å.", "It moves C atoms by up to 1.3 Å, so the values are of a face that has rearranged, and may no longer end as it was cut.", "Another cut of this face gives 1.89 J/m², as the mean of its two sides.", "Another cut of this face gives 1.93 J/m²."]}, "run_times": {"this_property": ["The learned potential PET-OMat, first guess at the structure, which DFT may not use (18 atoms): 10 s on 4 vCPUs (AMD EPYC).", "The learned potential PET-OMat, screening and relaxations of candidate slabs, 3 runs (at most 112 atoms): from 82 s (1 face) to 4.0 min (12 faces) on 16 vCPUs (AMD EPYC), summing to 8.4 min.", "r²SCAN relaxation in a fixed cell, 7 runs (cell with vacuum): from 62 s (36 atoms, 35 k-points, 3 steps) to 2.3 h (108 atoms, 12 k-points, 9 steps) on 16 vCPUs, summing to 4.2 h.", "r²SCAN single point, 12 runs: from 8 s (18 atoms, 588 k-points) to 22 min (108 atoms, 21 k-points, cell with vacuum) on 16 vCPUs, summing to 40 min.", "r²SCAN single point (108 atoms, 24 k-points, cell with vacuum): 7.8 min on 32 vCPUs (AMD EPYC).", "Together these used 84 vCPU-hours.", "These runs were for 7 cuts of its faces together."]}}